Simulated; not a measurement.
{"formula": "Ag5SbS4", "space_group": "Cmc2_1", "property": "the gap and the moments in a hybrid functional", "method": {"name": "a hybrid functional, starting from the crystal as relaxed in r²SCAN", "program": "dft", "settings": {"hybrid": "PBE0"}, "run_in": "PBE0", "as_run": ["The DFT code calculated the crystal as relaxed in r²SCAN, with no atom moved, in PBE0, which has 25% exact exchange at every range, with the rest of exchange and correlation from PBE."], "in_general": "Bands and any moments are made self-consistent in the hybrid from the ground state's magnetic order, with atoms held and without spin–orbit coupling. The less a crystal screens, the more exact exchange it needs. In our tests against 125 nonmagnetic solids' measured gaps, HSE06 was mostly nearer where PBE0 gave under 5 eV, which averaged 0.5 too wide. PBE0 was nearer above. Beyond 6.5 eV both fell short. The DFT code gives the levels and the moments, and our own scripts find the band edges among them."}, "notes": ["The DFT code calculated the crystal as relaxed in r²SCAN, with no atom moved, in PBE0, which has 25% exact exchange at every range, with the rest of exchange and correlation from PBE."], "structure": {"cell": {"a": 7.79, "b": 12.387, "c": 8.811}, "sites": [["Ag", "4a", 0, 0.1426, 0], ["Ag", "8b", 0.1927, 0.0592, 0.3485], ["Ag", "8b", 0.1845, 0.3776, 0.161], ["Sb", "4a", 0, 0.3267, 0.5645], ["S", "4a", 0, 0.0254, 0.6522], ["S", "4a", 0, 0.4843, 0.9713], ["S", "8b", 0.2318, 0.2659, 0.3974]], "relaxed_in": "r²SCAN", "starting_structure": "a measured one from the Crystallography Open Database"}, "values": {"band_gap_by_PBE0_in_eV": 2.21}, "notes_on_the_results": {"notes": ["Band gap (PBE0): 2.21 eV, direct, at Γ. r²SCAN's own gap is 1.01 eV, and direct."]}, "run_times": {"this_calculation": ["PBE0 single point with band energies (20 atoms, 45 k-points, bands at 5 k-points): 1.7 min on 16 vCPUs (AMD EPYC)."]}}